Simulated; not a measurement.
{"formula": "Sr2IrPd3Sb4", "space_group": "P-4m2", "property": "electric field gradients and quadrupole couplings", "method": {"name": "r²SCAN", "program": "dft", "known_error": "In our tests on 74 crystals, 83 quadrupole couplings of various elements lay typically 10% from the measured ones, and within 25% four times in five, though small ones can be far off."}, "notes": ["Spin–orbit coupling is left out, which can move the gradients at and beside Ir and Sb. In our tests it moved some heavy elements' by next to nothing, and Bi's in Bi₂Se₃ by over half."], "caution": "Some of these results are doubtful; see the notes after them.", "values": {"sites": null}, "structure": {"cell": {"a": 4.654, "c": 10.717}, "sites": [["Sr", "2g", 0, 0.5, 0.2434], ["Ir", "1a", 0, 0, 0], ["Pd", "1b", 0.5, 0.5, 0], ["Pd", "2g", 0, 0.5, 0.6316], ["Sb", "1c", 0.5, 0.5, 0.5], ["Sb", "1d", 0, 0, 0.5], ["Sb", "2g", 0, 0.5, 0.8784]], "relaxed_in": "r²SCAN", "starting_structure": "a calculated one from the Alexandria database"}, "ground_state": {"method": "r²SCAN", "program": "dft", "energy_above_hull_meV_per_atom": 46, "magnetic_order": "none"}, "notes_on_the_results": {"notes": ["The gradients are for atoms at rest. Vzz is the tensor's principal value of largest size, in 10²¹ V/m², and η its asymmetry. C_Q is the size of eQVzz/h, for ¹⁹¹Ir, which has spin 3/2 and Q = +816 mb (Stone, IAEA, INDC(NDS)-0833, 2021). A site's number counts its element's sites in the structure's order. None is given as a value, since a gradient at Ir didn't settle.", "The gradient at Ir didn't settle, since its Vzz of about −0.12 changes by 0.12 on a coarser mesh of k-points.", "Vzz at other sites: Sr −0.82, Pd1 +3.40, Pd2 −1.26, Sb1 −22.4, Sb2 −23.3, Sb3 +2.88.", "At another element's site that isn't called unsure, a coarser mesh of k-points may change the gradient by up to a quarter, or by 0.04 × 10²¹ V/m² where it is small."]}, "run_times": {"this_property": ["r²SCAN single point with electric field gradients (10 atoms, 1,690 k-points, 800 eV cutoff): 98 s on 16 vCPUs (AMD EPYC).", "r²SCAN single point with electric field gradients (10 atoms, 784 k-points, 800 eV cutoff): 3.1 min on 4 vCPUs (AMD EPYC).", "Together these used 39 vCPU-minutes."]}}